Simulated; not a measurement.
{"formula": "CdGa2S4", "space_group": "I-4", "property": "relaxed structure and ground state", "method": {"name": "r²SCAN+D4", "program": "dft", "in_general": "The crystal is relaxed with density functional theory in a plane-wave PAW code, using r²SCAN+D4, with spin. That is r²SCAN, a meta-GGA functional, with the D4 correction for dispersion forces. DFT starts from a learned potential's guess (PET-MAD or PET-OMat) where that lies near the starting structure, and from the starting structure too where the guess goes far. A few collinear magnetic orders are tried wherever a moment survives, and the relaxation keeps the starting symmetry unless such an order lowers it. All this is at 0 K, for perfectly ordered crystals, without zero-point energy, spin–orbit coupling or a Hubbard U. D4 adds an attraction between pairs of atoms, whose strength goes by their elements, their numbers of neighbours and their estimated charges, and a term for triples. For many elements the pairs' strength can change abruptly with the number of neighbours, which put steps of up to 40 meV per atom in the energies of their measured crystals as we scaled the cells. Such steps turned up with Be, Na, Mg, K, Ca, Cr, Mn, Fe, Co, Ni, Rb, Sr, Tc, Ru, Pd, In, Sn, Cs, Ba, Eu, Re, Os, Tl and Pb, though seldom with some of them. Smaller ones, of up to about 7 meV per atom, also turned up with some of the other elements, most often Mo and W."}, "structure": {"cell": {"a": 5.562, "c": 10.15}, "sites": [["Cd", "2a", 0, 0, 0], ["Ga", "2b", 0, 0, 0.5], ["Ga", "2c", 0, 0.5, 0.25], ["S", "8g", 0.2312, 0.2295, 0.6364]], "relaxed_in": "r²SCAN+D4", "starting_structure": "a measured one from the Crystallography Open Database", "before_relaxation": {"space_group": "I-4", "cell": {"a": 5.576, "c": 10.074}, "sites": [["Cd", "2a", 0, 0, 0], ["Ga", "2b", 0, 0, 0.5], ["Ga", "2c", 0, 0.5, 0.25], ["S", "8g", 0.23, 0.24, 0.64]]}}, "values": {"volume_Å3_per_atom": 22.43, "density_g_per_cm3": 4.02, "formation_energy_eV_per_atom": -0.851, "band_gap_eV": 2.8, "least_direct_gap_eV": 2.8, "magnetic_order": "none"}, "measured": ["Measured at an unlisted temperature: a = 5.576 Å and c = 10.074 Å (Hahn et al., Zeitschrift für anorganische und allgemeine Chemie 279, 241, 1955; COD 1537372). The relaxed volume is 0.2% larger. In the measured cell, the relaxed fractional coordinates put every atom within 0.07 Å of its measured place."], "notes_on_the_results": {"notes": ["Relaxed CdGa₂S₄: space group I-4, 7 atoms in the primitive cell, 22.43 Å³ per atom, 4.02 g/cm³", "Neighbours: Cd has 4 S at 2.53 Å [CdS₄ tetrahedron, angles 107 to 114°]. Ga1 has 4 S at 2.28 Å [GaS₄ tetrahedron, angles 105 to 112°]. Ga2 has 4 S at 2.28 Å [GaS₄ tetrahedron, angles 105 to 119°]. S has 2 Ga at 2.28 Å (111° apart) and 1 Cd at 2.53 Å. The shortest Cd–Ga distance is 3.76 Å and Ga–Ga 3.76 Å.", "Formation energy: −0.851 eV per atom, from hcp Cd (space group P6_3/mmc), α-Ga (space group Cmce) and orthorhombic S₈ (space group Fddd).", "Magnetism: no moments survive from a start with parallel spins.", "Band gap (r²SCAN+D4): 2.80 eV, direct, at Γ."]}, "run_times": {"this_calculation": ["r²SCAN+D4 single point, 2 runs (7 atoms): 7 s (4×4×4 k-mesh, spin-polarised) and 11 s (245 k-points) on 4 vCPUs (AMD EPYC).", "r²SCAN+D4 relaxation (7 atoms, 4×4×4 k-mesh, 6 steps): 13 s on 4 vCPUs (AMD EPYC).", "r²SCAN+D4 single point with band energies, 2 runs (7 atoms, 4×4×4 k-mesh): 5 s (bands at 18 k-points) and 10 s (bands at 80 k-points) on 4 vCPUs (AMD EPYC).", "Together these used 3.1 vCPU-minutes."]}}